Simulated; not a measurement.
{"formula": "TiP3O9", "space_group": "Cc", "property": "electric field gradients and quadrupole couplings", "method": {"name": "r²SCAN+U (U = 1.4 eV on Ti)", "program": "dft", "known_error": "In our tests on 74 crystals, none a known magnet or with a U, 83 quadrupole couplings lay typically 10% from the measured ones, but small ones can be far off, and in four salts with nearly degenerate d orbitals Fe's Mössbauer splittings were mostly 1.6 to 3 times too large."}, "notes": ["The gradients are for atoms at rest. Vzz is the tensor's principal value of largest size. A coupling is the size of eQVzz/h, for the isotope's tabulated quadrupole moment Q (Stone, IAEA, INDC(NDS)-0833, 2021). A site's number counts its element's sites in the structure's order.", "The gradients are those of the magnetic state, whose order, uneven filling of the orbitals or slight distortion can give a site a gradient or an asymmetry that the structure's symmetry forbids. Where it makes a site's atoms differ, the largest is given. An NQR line leaves out the hyperfine field of that order, which would split it.", "The remaining notes are on the crystal's structure and ground state.", "A crystal with this formula and space group has been made, but this one began from another, predicted structure, and needn't have the same arrangement of atoms.", "r²SCAN+U can choose the wrong magnetic order, or give one to a crystal that really has none.", "A U can give moments to a compound with one d electron that really has none, as it does the metal SrVO₃, and VO₂, whose ions really pair."], "caution": "Some of these results are doubtful; see the notes after them.", "values": {"sites": {"Ti": {"Vzz_1e21_V_per_m2": 8.82, "asymmetry": 0.06, "Vzz_axis": "at 32° to its shortest bond (to O)", "isotope": "49Ti", "quadrupole_coupling_size_MHz": 52.7, "highest_NQR_line_MHz": 11.3}, "P1": {"Vzz_1e21_V_per_m2": -7.14, "asymmetry": 0.53}, "P2": {"Vzz_1e21_V_per_m2": -6.06, "asymmetry": 0.87}, "P3": {"Vzz_1e21_V_per_m2": -7.29, "asymmetry": 0.58}, "O1": {"Vzz_1e21_V_per_m2": 9.11, "asymmetry": 0.03, "isotope": "17O", "quadrupole_coupling_size_MHz": 5.64, "highest_NQR_line_MHz": 1.69}, "O2": {"Vzz_1e21_V_per_m2": 9.23, "asymmetry": 0.0, "isotope": "17O", "quadrupole_coupling_size_MHz": 5.72, "highest_NQR_line_MHz": 1.71}, "O3": {"Vzz_1e21_V_per_m2": 9.5, "asymmetry": 0.2, "isotope": "17O", "quadrupole_coupling_size_MHz": 5.88, "highest_NQR_line_MHz": 1.75}, "O4": {"Vzz_1e21_V_per_m2": 14.5, "asymmetry": 0.3, "isotope": "17O", "quadrupole_coupling_size_MHz": 8.98, "highest_NQR_line_MHz": 2.65}, "O5": {"Vzz_1e21_V_per_m2": 15.4, "asymmetry": 0.22, "isotope": "17O", "quadrupole_coupling_size_MHz": 9.54, "highest_NQR_line_MHz": 2.84}, "O6": {"Vzz_1e21_V_per_m2": 14.6, "asymmetry": 0.28, "isotope": "17O", "quadrupole_coupling_size_MHz": 9.03, "highest_NQR_line_MHz": 2.67}, "O7": {"Vzz_1e21_V_per_m2": 9.47, "asymmetry": 0.09, "isotope": "17O", "quadrupole_coupling_size_MHz": 5.86, "highest_NQR_line_MHz": 1.76}, "O8": {"Vzz_1e21_V_per_m2": 9.47, "asymmetry": 0.2, "isotope": "17O", "quadrupole_coupling_size_MHz": 5.86, "highest_NQR_line_MHz": 1.75}, "O9": {"Vzz_1e21_V_per_m2": 9.33, "asymmetry": 0.05, "isotope": "17O", "quadrupole_coupling_size_MHz": 5.78, "highest_NQR_line_MHz": 1.73}}}, "structure": {"cell": {"a": 13.403, "b": 6.56, "c": 9.592, "beta": 127.44}, "sites": [["Ti", "4a", 0, 0.2395, 0], ["P", "4a", 0.1411, 0.1038, 0.826], ["P", "4a", 0.2439, 0.4395, 0.735], ["P", "4a", 0.359, 0.0892, 0.6751], ["O", "4a", 0.0336, 0.1264, 0.8322], ["O", "4a", 0.124, 0.0349, 0.1905], ["O", "4a", 0.152, 0.4147, 0.0965], ["O", "4a", 0.1751, 0.3248, 0.7992], ["O", "4a", 0.2674, 0.0548, 0.0138], ["O", "4a", 0.2686, 0.2749, 0.6381], ["O", "4a", 0.3633, 0.4745, 0.3926], ["O", "4a", 0.3978, 0.0189, 0.3379], ["O", "4a", 0.4598, 0.1638, 0.6661]], "relaxed_in": "r²SCAN+U (U = 1.4 eV on Ti)", "starting_structure": "a calculated one from the Alexandria database"}, "ground_state": {"method": "r²SCAN+U", "program": "dft", "energy_above_hull_meV_per_atom": 7, "magnetic_order": "ferromagnetic", "kind_of_order_is_decided_in_this_method": false}, "notes_on_the_results": {"notes": ["Among the atoms of Ti, Vzz lies along 2 different directions.", "Where the asymmetry is near 1, Vzz's sign and axis say little.", "The remaining notes are on the crystal's structure and ground state.", "The crystal lies 7 meV per atom above another structure of this formula, a measured one (COD 2010155) in space group Cc too but with its atoms arranged differently.", "The magnetic order is undecided, since the lowest states are too close to rank with confidence.", "The gap depends on the order: in r²SCAN+U and on the same k-points, another state, with opposed spins and no net moment, has a gap that is 0.12 eV wider.", "The electrons with a U may settle in several states, and this is the lowest that a search found in this cell."]}, "run_times": {"this_property": ["r²SCAN+U single point with electric field gradients (26 atoms, 144 k-points, spin-polarised): 90 s on 16 vCPUs (AMD EPYC)."]}}